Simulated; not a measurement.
{"step": "cyclo[C(CH3)(SiH2)CHCHCHCH]* → (MeCp)* + SiH2*", "abbreviations": {"MeCp": "methylcyclopentadienyl, C6H7"}, "face": "HfSi(210)", "about": "Part of a network of reactions for the thermal atomic layer deposition of HfSi on itself. The slab was cut from the crystal at rev-vdW-DF2's lattice (a = 6.878, b = 3.778, c = 5.234 Å), and is 6.0 Å thick, with its lowest 42% of atoms held and Si outermost. In rev-vdW-DF2 it had the lowest surface energy of 39 endings of 9 low-index faces that aren't polar, each in its smallest cell, at chemical potentials midway between those of the film's equilibria with its two neighbouring solids. In rev-vdW-DF2's tests of this slab with Cl, CO and an adatom, a finer k-mesh than the energies' moved an energy of adsorption by up to 0.004 eV (0.2%), a wider cell (where the site was the same) by 0.009 eV (0.5%), and more held layers by 0.07 eV (4.1%), where the percentages are of those energies' mean size.", "method": "Plane-wave PAW DFT in our DFT code. rev-vdW-DF2 made the structures and vibrations, from starts that learned potentials proposed, and r²SCAN+rVV10, optB88-vdW and RPBE are single points on those structures. optB88-vdW is close kin to rev-vdW-DF2, so their agreement shows little, and RPBE has no dispersion, so it binds large fragments too weakly. A star marks what is adsorbed. Each fragment is alone in its cell on a clean face, where a film that grows is crowded and rough. Energies are electronic, with no zero-point energy unless they say so. The slab is Hf24Si24, with its lowest 20 atoms held, in a cell of 1.07 nm² by 25 Å, with a dipole correction. Its k-mesh is 2×2 shifted for structures and 3×3 for energies, which are extrapolated from a Gaussian smearing of 0.2 eV. Each energy had a search for lower electronic states. rev-vdW-DF2's also tested for a magnet, and the other methods have spin only where it found one. Wavenumbers are with the slab held still, so by the reduced mass the stretch of a bond to one of its atoms is too low, by up to about half where that atom is much the lighter. Reactants and products are each at their lowest found, and apart, from runs that aren't among those timed here. Atoms count as bonded within 1.22 times the sum of their covalent radii plus 0.1 Å, and hollows of different stacking aren't told apart.", "search": "The learned potential PET-MAD began 18 scans and 40 guesses with the bonds half made, and refined the lowest, which it also tried at 24 other places. Another learned potential climbed from 32 copies of the lowest tops. DFT tried 3 of the lowest paths, and a lower one may exist. Moves between sites and conformers are taken to be faster than the step. One calculator jumped between all these structures, which is the likely cause of any warning on its trajectory's energy.", "known_errors": ["Against 15 barriers of small molecules on Ru, Rh, Ir and NiAl, derived from measurements (three are those of functionals that match molecular beams, one of them RPBE), the mean absolute error was 0.41 eV (46% of the mean size) in rev-vdW-DF2, 0.50 (55%) in r²SCAN+rVV10, 0.35 (39%) in optB88-vdW and 0.16 (18%) in RPBE. On average rev-vdW-DF2 put the 7 from the gas 0.56 eV (77%) too low, the 5 splittings on the surface 0.29 eV (31%) too low and the 3 recombinations 0.28 eV (22%) too high. In rev-vdW-DF2, 29 differences between them of over 0.2 eV (0.87 on average) were 58% off, and 86% had the right sign. So rev-vdW-DF2 missed our pass mark (0.2 eV and 25%, with differences under 50% off and 85% right in sign). RPBE met it. Trends between faces are barely tested. No measured case had a halogen, a precursor or a large ligand, or was on Mo or a silicide.", "A random 162 steps were searched again on PET-MAD alone, about three times as hard and from another seed. In rev-vdW-DF2 its top was over 0.1 eV lower (about 14% of a typical barrier) in 24, and that much higher in 11. Only 10 of the lower ones were converged saddles that lead to the products, and those were at most 0.5 eV lower.", "As a test of the program alone, VASP made r²SCAN+rVV10 single points on the same structures for 1099 steps of smaller fragments without spin. Its barriers differed from our DFT code's by a mean 0.004 eV (0.6% of their mean size), and by at most 0.03."], "outcome": "The top is a saddle that was converged on DFT's forces, with a negative curvature along its mode. DFT relaxations from its two sides gave the structures before and after it. Those could stop at 0.05 eV/Å, so either may be a shelf and no true minimum.", "top_above_the_reactants_eV": {"rev-vdW-DF2": 0.37, "r²SCAN+rVV10": 0.39, "optB88-vdW": 0.25, "RPBE": 0.02, "range": "0.37 eV, 144% of their mean size (0.14 eV without RPBE)"}, "reaction_energy_eV": {"rev-vdW-DF2": -0.83, "r²SCAN+rVV10": -0.85, "optB88-vdW": -0.92, "RPBE": -1.07, "range": "0.24 eV, 26% of their mean size (0.09 eV without RPBE)", "signs": "agree"}, "rates": {"about": "By transition-state theory, at kT/h over the highest in free energy of the top and the two sides, with no tunnelling, diffusion or count of equivalent paths. Where two fragments meet, a constant is per site, and is to be multiplied by both coverages. The adsorbate's atoms vibrate harmonically on a rigid slab, with imaginary modes and those under 50 cm⁻¹ raised to that, which understates the entropy of what is loosely bound.", "°C": [200, 300, 400], "forward": {"rev-vdW-DF2_zero_point_change_to_the_top_eV": -0.01, "rev-vdW-DF2_prefactor_over_the_top_at_300_°C_per_s": "7.8e+13", "log10_rate_constant_per_s": {"rev-vdW-DF2": [10.0, 10.8, 11.3], "r²SCAN+rVV10": [9.8, 10.6, 11.2], "optB88-vdW": [11.3, 11.9, 12.2], "RPBE": [13.0, 13.1, 13.1], "range": [3.2, 2.5, 1.9], "range_without_RPBE": [1.5, 1.3, 1.0]}}, "backward": {"rev-vdW-DF2_zero_point_change_to_the_top_eV": -0.05, "rev-vdW-DF2_prefactor_over_the_top_at_300_°C_per_s": "9.3e+12", "log10_rate_constant_per_s": {"rev-vdW-DF2": [0.7, 2.9, 4.4], "r²SCAN+rVV10": [0.3, 2.6, 4.1], "optB88-vdW": [1.0, 3.2, 4.7], "RPBE": [1.1, 3.1, 4.5], "range": [0.8, 0.6, 0.6], "range_without_RPBE": [0.7, 0.6, 0.6]}}}, "in_rev-vdW-DF2": {"apart": {"cyclo[C(CH3)(SiH2)CHCHCHCH]*": "Si to 2 Hf and 1 Si; H to 1 Hf; C to 1 Si; C to 2 Hf; C to 1 Hf (×2)", "(MeCp)*": "C to 1 Hf (×5)", "SiH2*": "Si to 2 Hf and 1 Si; H to 1 Hf"}, "along_the_path": {"before": {"eV_against_the_top_on_the_structures_mesh": -0.24, "parting_C5–Si6_Å": 2.05, "bonded": "Si to 2 Hf and 1 Si; H to 1 Hf; C to 1 Hf"}, "top": {"eV_against_the_top_on_the_structures_mesh": 0.0, "parting_C5–Si6_Å": 2.94, "bonded": "Si to 2 Hf and 1 Si; H to 1 Hf; C to 1 Hf (×2)"}, "after": {"eV_against_the_top_on_the_structures_mesh": -0.76, "parting_C5–Si6_Å": 3.8, "bonded": "C to 1 Hf (×5); Si to 2 Hf and 1 Si; H to 1 Hf"}}, "at_the_top": {"bonds_to_the_slab_Å": {"Si6–Si(s)": [2.55], "Si6–Hf(s)": [2.61, 2.91], "H7–Hf(s)": [2.06], "C9–Hf(s)": [2.81], "C11–Hf(s)": [2.4]}, "own_bonds_Å": {"C1–C5": 1.5, "Si6–H7": 1.62, "Si6–H8": 1.5, "C5–C9": 1.42, "C9–C11": 1.44, "C11–C13": 1.43, "C5–C15": 1.43, "C13–C15": 1.4}, "bader_charge_e": -0.81, "bader_charges_e": {"C1": 0.03, "C5": -0.06, "Si6": 0.97, "C9": -0.15, "C11": -0.3, "C13": -0.05, "C15": -0.08}, "work_function_eV": {"clean": 4.4, "with_it": 4.41}, "d_band_centre_of_the_bonded_atoms_when_clean_eV": 1.4, "largest_move_of_a_slab_atom_Å": 0.31, "wavenumbers_cm-1": "32i 46 81 103 111 134 173 180 214 272 291 329 478 570 587 593 625 635 681 713 766 823 851 912 956 996 1003 1025 1048 1203 1209 1227 1310 1333 1362 1395 1426 1447 1452 1497 2071 2920 2967 3007 3017 3099 3115 3135", "structure_Å": "C1 0.00 0.00 3.68; H2 -0.39 -0.72 2.95; H3 0.98 -0.36 4.04; H4 -0.69 -0.01 4.54; C5 0.08 1.38 3.10; Si6 2.48 0.77 1.50; H7 1.70 -0.66 1.56; H8 3.21 0.54 2.80; C9 -0.96 2.00 2.36; H10 -1.92 1.55 2.16; C11 -0.65 3.40 2.25; H12 -1.39 4.19 2.07; C13 0.60 3.62 2.93; H14 1.10 4.58 3.02; C15 1.03 2.39 3.45; H16 1.92 2.24 4.05; Hf(s) 2.54 1.88 -0.85; Hf(s) 1.91 -1.40 -0.35; Si(s) 4.26 -0.16 -0.07; Hf(s) -0.46 3.20 -0.13"}}, "run_times": ["a search for a fragment's poses with the learned potential PET-MAD (64 atoms): 454 s on 16 vCPUs (AMD EPYC).", "a search for a step's saddles with the learned potential PET-MAD (64 atoms): 587 s on 16 vCPUs (AMD EPYC).", "rev-vdW-DF2 search for a saddle and its ends in our DFT code, with the learned potential PET-MAD choosing the steps, 2 runs (64 atoms): 324 to 1,953 s each on 16 vCPUs (AMD EPYC, Intel Xeon).", "rev-vdW-DF2 relaxation of a slab in our DFT code (48 atoms): 69 s on 16 vCPUs (Intel Xeon).", "rev-vdW-DF2 single point on a slab in our DFT code, with a search for lower electronic states, 3 runs (48 to 64 atoms): 46 to 461 s each on 16 vCPUs (AMD EPYC).", "r²SCAN+rVV10 single point on a slab in our DFT code, with a search for lower electronic states, 2 runs (48 to 64 atoms): 94 to 128 s each on 16 vCPUs (AMD EPYC).", "optB88-vdW single point on a slab in our DFT code, with a search for lower electronic states, 2 runs (48 to 64 atoms): 49 to 55 s each on 16 vCPUs (Intel Xeon).", "RPBE single point on a slab in our DFT code, with a search for lower electronic states, 2 runs (48 to 64 atoms): 33 to 38 s each on 16 vCPUs (AMD EPYC).", "searches for saddles and their ends with a learned potential, and not DFT (64 atoms): 29 s on one shared H100.", "rev-vdW-DF2 force constants of an adsorbate by finite differences in our DFT code, 3 runs (64 atoms): 383 to 735 s each on 16 vCPUs (AMD EPYC, Intel Xeon)."]}